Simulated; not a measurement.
{"formula": "Na2MgSn2Se6", "space_group": "C2/m", "property": "relaxed structure and formation energy", "method": {"name": "r²SCAN+rVV10", "program": "dft"}, "notes": ["A learned potential took the relaxation's first steps, and DFT finished it. No distortion of lower symmetry was looked for, except any that an order of spins or orbitals brings, so the crystal may be unstable against one.", "The values with spin–orbit coupling rest on a further run, with no atom moved. All the others leave it out.", "The hull is built from a list of measured and predicted phases of these elements, in the same method. Most of those were relaxed by a learned potential and then loosely by DFT, which in a few left the potential's cell as it was.", "A label such as Se1 counts that element's sites, in the structure's order.", "The formation energy is relative to bcc Na, hcp Mg, grey Sn and trigonal Se.", "Our list of phases has no other structure of this formula, so none was compared.", "The gap in r²SCAN+rVV10 is typically 20 to 30% too narrow, by our tests."], "values": {"formation_energy_eV_per_atom": -0.909, "energy_above_hull_meV_per_atom": 4, "cohesive_energy_eV_per_atom": 3.38, "band_gap_eV": 1.21, "gap_is_direct": false, "least_direct_gap_eV": 1.51, "density_g_per_cm3": 4.71, "volume_Å3_per_atom": 25.02, "magnetic_order": "none", "formation_energy_with_spin_orbit_eV_per_atom": -0.906, "band_gap_with_spin_orbit_eV": 1.2, "least_direct_gap_with_spin_orbit_eV": 1.47, "dimensions_of_bonding": 3, "is_polar": false, "nearest_neighbours_Å": {"Sn–Se": 2.68, "Mg–Se": 2.74, "Na–Se": 2.95}, "neighbours": {"Na": "6 Se (2 at 2.95 and 4 at 3.00 Å) [NaSe₆ octahedron, angles 81 to 100°]", "Mg": "6 Se (2 at 2.74 and 4 at 2.75 Å) [MgSe₆ octahedron]", "Sn": "6 Se (2 at 2.68, 2 at 2.71 and 2 at 2.72 Å) [SnSe₆ octahedron]", "Se1": "2 Sn at 2.71 Å, 1 Mg at 2.74 Å and 2 Na at 3.00 Å", "Se2": "2 Sn at 2.68 and 2.72 Å, 1 Mg at 2.75 Å and 2 Na at 2.95 and 3.00 Å"}, "shortest_distances_of_other_pairs_Å": {"Na–Na": 3.85, "Mg–Sn": 3.85, "Sn–Sn": 3.86}, "lowest_mixture_of_other_formulas": [{"formula": "Na2MgSnSe4", "space_group": "P2/c", "share_of_atoms": 0.727, "formation_energy_eV_per_atom": -1.09, "structure_is_from": "our own calculations"}, {"formula": "SnSe2", "space_group": "P-3m1", "share_of_atoms": 0.273, "formation_energy_eV_per_atom": -0.443, "structure_is_from": "the Materials Project"}], "energy_above_that_mixture_meV_per_atom": 4}, "structure": {"cell": {"a": 6.74, "b": 11.65, "c": 7.379, "beta": 108.16}, "sites": [["Na", "4g", 0, 0.1653, 0], ["Mg", "2c", 0, 0, 0.5], ["Sn", "4h", 0, 0.3309, 0.5], ["Se", "4i", 0.266, 0, 0.2854], ["Se", "8j", 0.2428, 0.1699, 0.7209]], "relaxed_in": "r²SCAN+rVV10", "before_relaxation": {"source": "a guess, made by putting other elements into another crystal's structure, and relaxing or resizing it with learned potentials", "space_group": "C2/m", "cell": {"a": 6.776, "b": 11.676, "c": 7.503, "beta": 108.11}, "sites": [["Na", "4g", 0, 0.1664, 0], ["Mg", "2c", 0, 0, 0.5], ["Sn", "4h", 0, 0.3307, 0.5], ["Se", "4i", 0.2653, 0, 0.2906], ["Se", "8j", 0.2403, 0.1699, 0.7176]]}}, "notes_on_the_results": {"notes": ["Through its 6 Se, Na shares edges with 3 Na, 2 Mg and 4 Sn, and corners with 2 Mg and 4 Sn. Through its 6 Se, Mg shares edges with 4 Na and 6 Sn, and corners with 4 Na. Through its 6 Se, Sn shares edges with 4 Na, 3 Mg and 3 Sn, and corners with 4 Na.", "The relaxed crystal is itself among the listed phases, one built by analogy with a form of Na₂MgSn₂S₆.", "No moments survive from a start with parallel spins.", "The band gap is indirect, from a point near k = (0.12, 0.41, −0.27) to the zone-boundary point k = (0.5, 0.5, −0.5). The least direct gap lies at the zone-boundary point k = (0.5, 0.5, −0.5). Here k is in the reciprocal axes of the conventional cell."], "on_the_method": {"known_error": "On compounds with a large volume per atom in our tests, it missed measured formation enthalpies by 0.06 eV per atom and volumes by 1.7% on average. Its competing phases and elements may have used any of our builds. Put on one zero, their energies agreed within 0.13 meV per atom in nine of ten, but about one magnetic run in fifty ended in another state."}}, "run_times": {"relaxation_and_ground_state": ["The learned potential PET-MAD, first guess at the structure, which DFT may not use (11 atoms): 11 s on 4 vCPUs (Intel Xeon).", "r²SCAN+rVV10 single point, 2 runs (11 atoms): 15 s (32 k-points, spin-polarised) and 15 s (3×3×3 k-mesh) on 4 vCPUs.", "r²SCAN+rVV10 single point (11 atoms, 180 k-points): 7 s on 16 vCPUs (AMD EPYC).", "r²SCAN+rVV10 relaxation (11 atoms, 32 k-points, 5 steps): 8 s on 16 vCPUs (AMD EPYC).", "r²SCAN+rVV10 single point with band energies (11 atoms, 32 k-points, bands at 85 k-points): 17 s on 16 vCPUs (Intel Xeon).", "r²SCAN+rVV10 single point with band energies, 2 runs (11 atoms, 32 k-points): 11 s (bands at 15 k-points) and 22 s (bands at 39 k-points) on 4 vCPUs.", "r²SCAN+rVV10+SOC single point with band energies (11 atoms, 3×3×3 k-mesh, bands at 12 k-points): 9 s on 16 vCPUs (AMD EPYC).", "Together these used 16 vCPU-minutes."]}}